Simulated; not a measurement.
{"material": "amorphous SiO₂/largely crystalline HfO₂ with an oxide layer of 50% Cs and 50% Sc", "family": "dipole layers between amorphous silica and largely crystalline hafnia", "design": {"dopant": "Cs", "codopant": "Sc", "share": 50}, "added_cations_1e14_per_cm2": {"Cs": 3.63, "Sc": 3.63}, "method": "Learned potentials made this structure. NEP89 quenched the two films, and PET-MAD relaxed them, and then, with every mass set to 25 u, melted the middle of the stack at 5000 K, held it at 3200 K for 4.5 ps, cooled it to 1400 K in 9 ps and then to 100 K, and relaxed it. r²SCAN at 500 eV (PAW, Γ point, dipole correction) then relaxed it for up to 12 steps, towards 0.12 eV/Å. Atoms tagged 0 stayed where the potentials put them, and those tagged 2 moved as one body. The undoped stacks' and crystalline oxides' values were calculated beforehand in the DFT code, with the same PAW files. A threshold shift is the vacuum step of a blank, which is the same stack with a layer of HfO₂, less this stack's.", "check_against_measurements": "This method missed its check: for six elements, differences between mean shifts were 0.32 V off, where 0.25 was allowed and predicting no change gives 0.44. That supports a large change's direction, and not its size. The other quantities are unchecked. No measured shift was compared for Cs. Measured with Sc alone, in other stacks: −0.05 V for a whole film of its oxide, with fixed charge taken out (Adachi et al., ECS Transactions 11(4), 157, 2007).", "limits": "There is no silicon channel, gate metal or fixed charge, and the layer was put at the interface by hand. The potentials have no explicit long-range electrostatics. PET-MAD's energies favour large dipoles more than r²SCAN's do, so it probably exaggerates differences between layers. The slab's free faces can set its gap. The melt's height is fixed by an assumed volume for each oxide, which the added thickness mostly repeats.", "note": "This is one small glass. Its step scatters from glass to glass by 0.6 to 1.2 V, depending on the layer, so only the mean of many is a prediction. A state's shares are as the DFT code divides it among the atoms, and another division would give other shares.", "zero_of_the_shifts": "The blank only adds HfO₂ to HfO₂, which should shift nothing, yet its vacuum step lies 0.26 ± 0.05 V from that of the stack with no layer, for an unknown cause. So the zero of these shifts is unsure by about that much, and those from the blank were mostly more negative than the measured ones.", "threshold_shift_of_all_cells_V": {"mean": -1.004, "standard_error": 0.094, "cells": 127, "mean_from_the_stack_with_no_layer": -0.738}, "r2SCAN": {"vacuum_step_hafnia_less_silica_eV": -1.595, "slab_gap_eV": 3.78, "highest_filled_state_shares": {"O": 0.91, "Si": 0.0, "Hf": 0.01, "Cs": 0.03, "Sc": 0.05}, "lowest_empty_state_shares": {"O": 0.38, "Si": 0.0, "Hf": 0.61, "Cs": 0.0, "Sc": 0.0}, "threshold_shift_V": -0.049, "largest_force_left_eV_per_angstrom": 0.109, "dopants": {"Cs": {"effective_coordination_number": 6.98, "oxygen_bond_angstrom": 3.163, "share_of_its_oxygens_on_Si": 0.5, "share_of_its_oxygens_on_Hf": 0.42}, "Sc": {"effective_coordination_number": 4.86, "oxygen_bond_angstrom": 2.081, "share_of_its_oxygens_on_Si": 0.19, "share_of_its_oxygens_on_Hf": 0.69}}, "Si_O_Si_bridges": 46, "oxygens_on_one_Si": 4, "O_O_bonds": 0}, "structure_from_the_learned_potentials": {"cell_angstrom": [10.5, 10.5, 29.0], "elements": "O O O O O O Si Si Si O O O Si O Si Si Si Si O O O O O Si O O O Si O O Si O O O Si O O O Si O O Si O O O O O Si Si O Si O O O O O Si O O Si O Si O Si Si Si O O Si O O O O Hf Hf O Hf Hf O O Hf O O O Hf O O O O O O O Hf O Hf O O O O O Hf Hf O O O Hf Hf Hf O Hf O Hf O O O Hf O Hf O O O O O Hf O O O O O Hf O O Hf O Hf O O O Hf O O Hf Hf O Cs Sc Sc O Cs O Cs O O Cs O O O Sc O Sc", "tags": "1100110000001101000110000111010110110110110000010000101110000101010101111222211212222121212221212122212221121111211212122121111222121111111122121111111111111111", "positions_angstrom": [[0.285, 5.964, 11.692], [2.778, 5.392, 10.618], [2.245, 6.961, 5.891], [9.739, 0.756, 5.104], [1.337, 1.072, 11.097], [7.525, 10.202, 9.766], [4.377, 3.445, 6.672], [8.325, 4.834, 6.452], [2.793, 5.748, 6.819], [3.972, 4.904, 6.04], [1.731, 2.239, 8.742], [9.006, 8.667, 5.432], [5.257, 10.371, 12.018], [4.374, 9.14, 12.57], [6.05, 4.673, 8.68], [8.05, 0.244, 11.226], [5.438, 9.182, 6.508], [8.047, 7.608, 6.229], [8.058, 1.578, 6.875], [3.393, 2.672, 11.161], [3.542, 7.77, 10.555], [2.16, 9.079, 7.641], [0.265, 2.458, 6.681], [9.608, 6.411, 8.463], [4.755, 3.789, 8.232], [7.053, 3.84, 9.637], [2.814, 7.089, 13.159], [0.654, 10.125, 11.166], [3.973, 8.956, 5.833], [8.474, 4.38, 11.762], [6.451, 1.424, 6.753], [7.982, 1.869, 11.239], [8.536, 6.826, 12.672], [10.213, 9.863, 7.311], [9.147, 5.921, 11.542], [0.97, 3.622, 10.823], [1.187, 9.284, 5.234], [5.328, 5.872, 9.57], [4.485, 2.746, 12.426], [9.506, 5.06, 7.565], [9.043, 6.193, 9.942], [1.534, 4.934, 11.63], [5.422, 9.258, 8.152], [1.712, 4.614, 7.291], [3.032, 2.526, 6.558], [6.487, 8.022, 6.102], [5.645, 2.652, 6.04], [3.74, 6.366, 9.721], [9.346, 2.083, 6.015], [3.34, 6.514, 8.132], [2.411, 8.58, 6.106], [6.914, 4.845, 7.299], [6.886, 10.176, 12.265], [8.411, 7.38, 7.838], [0.51, 9.465, 9.735], [9.573, 10.278, 11.692], [1.937, 2.411, 10.39], [0.404, 7.352, 8.235], [8.251, 6.157, 5.516], [1.647, 2.975, 7.313], [6.047, 0.08, 5.949], [3.079, 8.219, 12.082], [5.942, 1.275, 8.286], [7.346, 3.376, 11.151], [10.173, 9.781, 5.69], [6.002, 10.404, 9.149], [8.738, 3.546, 5.531], [5.022, 0.05, 10.426], [0.667, 8.96, 8.255], [5.912, 3.383, 11.924], [1.682, 9.195, 12.044], [4.766, 1.176, 12.815], [2.678, 3.864, 16.105], [2.149, 4.357, 22.364], [9.146, 4.351, 22.37], [0.397, 0.216, 22.072], [0.402, 6.94, 23.465], [7.417, 7.974, 19.655], [5.639, 9.312, 20.204], [7.4, 5.466, 22.085], [7.334, 2.215, 16.675], [7.4, 0.217, 22.079], [5.651, 5.797, 23.896], [0.381, 2.937, 21.881], [3.898, 1.688, 23.465], [7.496, 6.273, 18.152], [2.147, 0.548, 23.882], [3.648, 6.33, 18.427], [5.646, 2.985, 23.849], [2.172, 8.845, 19.943], [2.157, 8.24, 23.828], [3.916, 8.19, 21.876], [0.393, 1.689, 23.464], [0.062, 9.101, 18.098], [3.907, 6.942, 23.464], [9.121, 4.072, 20.269], [9.153, 8.238, 23.842], [9.068, 6.809, 20.074], [2.153, 5.801, 23.888], [2.14, 2.987, 23.831], [5.652, 9.602, 22.36], [0.229, 8.012, 19.737], [9.149, 0.542, 23.89], [3.901, 0.217, 22.07], [5.657, 8.239, 23.84], [7.404, 2.576, 19.887], [5.542, 0.089, 18.431], [5.652, 4.352, 22.372], [0.558, 1.145, 18.141], [3.763, 2.496, 19.741], [2.209, 4.026, 19.865], [5.711, 5.215, 18.572], [5.643, 0.542, 23.887], [9.095, 9.35, 20.199], [0.607, 6.315, 18.694], [7.396, 1.688, 23.472], [2.103, 1.474, 20.228], [9.148, 9.602, 22.362], [1.837, 6.272, 16.216], [9.155, 5.795, 23.894], [3.906, 2.938, 21.883], [7.385, 9.233, 18.118], [3.904, 5.464, 22.08], [9.223, 0.142, 18.292], [6.376, 3.65, 15.69], [5.812, 4.124, 20.22], [7.531, 3.721, 18.167], [9.139, 2.986, 23.847], [7.394, 2.935, 21.886], [2.15, 9.606, 22.356], [3.702, 0.982, 18.318], [0.398, 5.463, 22.079], [4.072, 7.921, 19.754], [9.224, 1.55, 19.876], [0.523, 2.549, 19.678], [7.334, 1.156, 18.418], [8.917, 1.068, 16.394], [5.576, 1.535, 19.996], [2.101, 4.93, 17.764], [5.724, 6.748, 19.923], [0.396, 8.188, 21.879], [7.404, 6.942, 23.471], [9.263, 5.288, 18.742], [7.406, 8.187, 21.881], [9.1, 4.648, 14.611], [2.98, 5.425, 14.558], [4.538, 2.988, 15.914], [4.341, 3.728, 18.037], [6.631, 8.058, 14.556], [5.626, 1.208, 16.525], [0.186, 8.171, 14.466], [2.289, 9.421, 16.404], [4.399, 6.549, 15.486], [1.186, 1.59, 14.875], [4.099, 3.413, 13.852], [4.368, 8.884, 18.036], [1.803, 4.547, 13.157], [3.291, 7.677, 16.603], [0.224, 3.917, 18.02], [2.039, 10.245, 18.133]]}, "structure_after_r2SCAN": {"cell_angstrom": [10.5, 10.5, 29.0], "elements": "O O O O O O Si Si Si O O O Si O Si Si Si Si O O O O O Si O O O Si O O Si O O O Si O O O Si O O Si O O O O O Si Si O Si O O O O O Si O O Si O Si O Si Si Si O O Si O O O O Hf Hf O Hf Hf O O Hf O O O Hf O O O O O O O Hf O Hf O O O O O Hf Hf O O O Hf Hf Hf O Hf O Hf O O O Hf O Hf O O O O O Hf O O O O O Hf O O Hf O Hf O O O Hf O O Hf Hf O Cs Sc Sc O Cs O Cs O O Cs O O O Sc O Sc", "tags": "1100110000001101000110000111010110110110110000010000101110000101010101111222211212222121212221212122212221121111211212122121111222121111111122121111111111111111", "positions_angstrom": [[0.323, 5.975, 11.617], [2.818, 5.396, 10.577], [2.245, 6.961, 5.891], [9.739, 0.756, 5.104], [1.327, 1.091, 11.1], [7.544, 10.18, 9.748], [4.377, 3.445, 6.672], [8.325, 4.834, 6.452], [2.793, 5.748, 6.819], [3.972, 4.904, 6.04], [1.731, 2.239, 8.742], [9.006, 8.667, 5.432], [5.304, 10.381, 12.014], [4.449, 9.132, 12.562], [6.05, 4.673, 8.68], [8.11, 0.247, 11.184], [5.438, 9.182, 6.508], [8.047, 7.608, 6.229], [8.058, 1.578, 6.875], [3.424, 2.642, 11.015], [3.59, 7.793, 10.512], [2.16, 9.079, 7.641], [0.265, 2.458, 6.681], [9.608, 6.411, 8.463], [4.755, 3.789, 8.232], [7.145, 3.861, 9.553], [2.903, 7.086, 13.083], [0.685, 10.121, 11.156], [3.973, 8.956, 5.833], [8.529, 4.378, 11.722], [6.451, 1.424, 6.753], [8.16, 1.867, 11.115], [8.612, 6.844, 12.642], [10.213, 9.863, 7.311], [9.18, 5.924, 11.511], [0.972, 3.636, 10.722], [1.187, 9.284, 5.234], [5.351, 5.873, 9.571], [4.559, 2.717, 12.21], [9.506, 5.06, 7.565], [9.026, 6.21, 9.928], [1.55, 4.932, 11.532], [5.422, 9.258, 8.152], [1.712, 4.614, 7.291], [3.032, 2.526, 6.558], [6.487, 8.022, 6.102], [5.645, 2.652, 6.04], [3.774, 6.383, 9.701], [9.346, 2.083, 6.015], [3.34, 6.514, 8.132], [2.411, 8.58, 6.106], [6.914, 4.845, 7.299], [6.937, 10.277, 12.261], [8.411, 7.38, 7.838], [0.527, 9.48, 9.726], [9.607, 10.237, 11.683], [1.932, 2.403, 10.353], [0.404, 7.352, 8.235], [8.251, 6.157, 5.516], [1.647, 2.975, 7.313], [6.047, 0.08, 5.949], [3.15, 8.242, 12.037], [5.942, 1.275, 8.286], [7.473, 3.35, 11.04], [10.173, 9.781, 5.69], [6.02, 10.398, 9.141], [8.738, 3.546, 5.531], [5.056, 0.05, 10.426], [0.667, 8.96, 8.255], [6.003, 3.223, 11.701], [1.758, 9.216, 12.002], [4.731, 1.182, 12.775], [2.909, 3.758, 15.753], [2.5, 4.273, 21.738], [9.497, 4.267, 21.744], [0.748, 0.132, 21.446], [0.753, 6.856, 22.839], [7.75, 7.911, 19.03], [6.003, 9.243, 19.592], [7.751, 5.382, 21.459], [7.654, 2.098, 16.029], [7.751, 0.133, 21.453], [6.002, 5.713, 23.27], [0.732, 2.853, 21.255], [4.249, 1.604, 22.839], [7.844, 6.236, 17.504], [2.498, 0.464, 23.256], [3.924, 6.263, 17.943], [5.997, 2.901, 23.223], [2.51, 8.789, 19.333], [2.508, 8.156, 23.202], [4.267, 8.106, 21.25], [0.744, 1.605, 22.838], [0.383, 9.03, 17.485], [4.258, 6.859, 22.838], [9.438, 3.989, 19.667], [9.504, 8.154, 23.216], [9.383, 6.749, 19.476], [2.504, 5.717, 23.262], [2.491, 2.903, 23.205], [6.003, 9.518, 21.734], [0.555, 7.958, 19.13], [9.5, 0.458, 23.264], [4.252, 0.133, 21.444], [6.008, 8.155, 23.214], [7.736, 2.53, 19.254], [5.893, 0.023, 17.815], [6.003, 4.268, 21.746], [0.866, 1.089, 17.514], [4.118, 2.416, 19.128], [2.548, 3.945, 19.318], [6.059, 5.17, 17.92], [5.994, 0.458, 23.261], [9.431, 9.287, 19.577], [0.906, 6.244, 18.155], [7.747, 1.605, 22.846], [2.446, 1.369, 19.554], [9.499, 9.518, 21.736], [2.12, 6.243, 15.786], [9.506, 5.711, 23.268], [4.257, 2.854, 21.257], [7.732, 9.17, 17.486], [4.255, 5.38, 21.454], [9.548, 0.08, 17.687], [6.619, 3.506, 15.122], [6.191, 4.079, 19.592], [7.896, 3.666, 17.526], [9.49, 2.902, 23.221], [7.745, 2.851, 21.26], [2.501, 9.522, 21.73], [4.063, 0.955, 17.65], [0.749, 5.379, 21.453], [4.422, 7.854, 19.152], [9.556, 1.476, 19.274], [0.839, 2.463, 19.069], [7.678, 1.104, 17.801], [9.233, 0.934, 15.751], [5.913, 1.46, 19.382], [2.378, 4.906, 17.308], [6.079, 6.686, 19.277], [0.747, 8.104, 21.253], [7.755, 6.858, 22.845], [9.563, 5.223, 18.163], [7.757, 8.103, 21.255], [9.66, 4.64, 14.473], [3.23, 5.32, 14.236], [4.796, 2.855, 15.489], [4.765, 3.629, 17.48], [6.921, 8.065, 14.513], [5.981, 1.048, 15.92], [0.267, 8.24, 14.456], [2.637, 9.393, 15.867], [4.764, 6.301, 15.199], [1.502, 1.5, 14.391], [4.233, 3.523, 13.548], [4.737, 8.801, 17.431], [1.825, 4.476, 13.03], [3.606, 7.622, 16.05], [0.519, 3.852, 17.479], [2.381, 10.23, 17.586]]}, "run_times": ["melt and quench of 2 cells with the learned potential PET-MAD, 64 runs (160 atoms): 2,066 to 4,854 s each on 4 vCPUs (AMD EPYC, Intel Xeon).", "r²SCAN relaxation, 127 runs (160 atoms): 124 to 1,353 s each on 16 vCPUs (AMD EPYC, Intel Xeon).", "HSE06 single point, 4 runs (160 atoms): 469 to 1,361 s each on 16 vCPUs (AMD EPYC, Intel Xeon)."]}